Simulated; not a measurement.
{"formula": "LiFeF6", "space_group": "P4_2nm", "property": "orbital make-up of the electronic states", "method": {"name": "r²SCAN+U (U = 2.5 eV on Fe), with Löwdin's projections of the states", "program": "our DFT code", "known_error": "In our tests on eleven compounds of Cr to Ni, VASP's U, which acts on other orbitals than our DFT code's, gave the d states 1 to 9 points more of the valence edge, in one made the lowest empty state another band's, and moved the d states' centre up by up to 0.4 eV and the anion's p down by up to 0.6 in the five where those were compared, while another choice of orbitals often changes a share by 10 to 60% of itself."}, "notes": ["Our DFT code projects the states on free atoms' orbitals, made orthogonal by Löwdin's method, and our own script averages over energy, so counts and shares are approximate.", "A shell's centre is the mean energy of the middle 80% of its filled states, over all its element's atoms, and its marks are the means around their 10% and 90% points. Its count includes its share of the bonds, so a formally empty shell has one too.", "What a shell has below the lowest energy that is counted, as in the 2s bands of N, O and F, is left out, so its count can be short.", "Energies are from the valence-band top, and states are counted down to −12 eV. A shell may have gaps between its marks, so its centre is a mean and needn't be a level. Weight in a distant band can pull a mark far out, and the centre too.", "The U lowers the filled states of the shell that it acts on and raises the empty ones, so these figures depend on its size.", "The shares of the highest filled and the lowest empty state are means over any states that are degenerate with them. Those within 0.3 eV can differ, since a flatter band nearby can outweigh that state.", "The rest of the states lies in shells that aren't named, such as most elements' outer s, or in no orbital, as between the atoms. Most metals' empty p shells aren't projected on, so their neighbours' counts and shares take in part of that weight.", "The remaining notes are on the crystal's structure and ground state.", "In our tests on five chlorides and bromides, the gap in r²SCAN with a U was up to 1.5 eV too narrow. We have tested no fluoride, whose gap may be several eV too narrow.", "r²SCAN+U can choose the wrong magnetic order, or give one to a crystal that really has none."], "caution": "The crystal's structure or ground state is in some doubt; see the notes after the results.", "values": {"filled_shells": {"Fe 3d": {"electrons_per_atom": 5.4, "centre_eV": -5.31, "lower_mark_eV": -6.4, "upper_mark_eV": -2.1}, "F 2p": {"electrons_per_atom": 5.5, "centre_eV": -1.8, "lower_mark_eV": -4.2, "upper_mark_eV": -0.5}}, "shares_within_0.3_eV_of_the_valence_band_top_percent": {"F 2p": 100}, "shares_within_0.3_eV_of_the_conduction_band_bottom_percent": {"F 2p": 56, "Fe 3d": 41, "the rest": 3}, "shares_of_the_highest_filled_state_percent": {"F 2p": 100}, "shares_of_the_lowest_empty_state_percent": {"F 2p": 54, "Fe 3d": 43, "the rest": 4}, "other_spins_edge_below_the_valence_band_top_eV": 0.25, "other_spins_edge_above_the_conduction_band_bottom_eV": 0.3, "top_and_bottom_have_opposite_spins": true}, "structure": {"cell": {"a": 4.669, "c": 8.422}, "sites": [["Li", "2a", 0, 0, 0], ["Fe", "2a", 0, 0, 0.3539], ["F", "4c", 0.1816, 0.1816, 0.2016], ["F", "4c", 0.1904, 0.1904, 0.4992], ["F", "4c", 0.2341, 0.2341, 0.8544]], "relaxed_in": "r²SCAN+U (U = 2.5 eV on Fe)", "starting_structure": "a calculated one from the Materials Project"}, "ground_state": {"method": "r²SCAN+U", "program": "our DFT code", "energy_above_hull_meV_per_atom": 9, "magnetic_order": "ferromagnetic", "kind_of_order_is_decided_in_this_method": false}, "notes_on_the_results": {"notes": ["The remaining notes are on the crystal's structure and ground state.", "The crystal lies 9 meV per atom above another structure of this formula, one built by analogy with a form of LiMnF₆, in space group R-3.", "The magnetic order is undecided, since the lowest states are too close to rank with confidence.", "The gap depends on the order: in r²SCAN+U and on the same k-points, another state, with opposed spins and no net moment, has a gap that is 0.10 eV wider."]}, "run_times": {"this_property": ["Our DFT code, r²SCAN+U single point with density of states (16 atoms, 108 k-points, 1,008-point k-mesh for the density of states, spin-polarised): 51 s on 16 vCPUs (Intel Xeon)."]}}